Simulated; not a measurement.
{"series": "Knocking H, kicked with any ligands of its own, off 4H-SiC, along the normal", "what_changes": "the face and its ending, and with them the slab", "about": "These values are gathered from the members' own records, and the series may have further members that aren't given here. A pair of members is compared in the methods that have both. The methods disagree on it if two put it in opposite orders, each by more than any stated margin, and it's otherwise too close to tell if one is within that margin. Signs are counted likewise. A percentage is null where the mean size is within the margin. Agreement between methods doesn't show that they're right.", "quantities": [{"quantity": "the least kick that takes it off, in eV", "methods_and_checks": ["Molecular dynamics in r²SCAN in VASP, on few k-points, with each threshold found to within 3%. Where surfaces are compared, each has one site, chosen for its few bonds to the host, and beside a foreign atom if any is. It needn't be the easiest site. A group's atoms all get the same velocity, and the threshold for a recoil of just one of them could be quite different. A sample was searched again in other functionals. Three thresholds in r²SCAN were checked against electron-beam damage. A threshold's largest part is the energy to free an atom, which was checked by 24 elements' cohesive energies, without zero-point or spin–orbit terms. In r²SCAN those are a mean of 0.36 eV (6%) off, and the differences between elements 0.51 eV (25%), of which 94% have the right sign. The three thresholds meet the marks that were set beforehand, and those differences miss theirs, of 20%. Neither check has a surface of this sort, so it's unchecked."], "members": [{"member": "4H-SiC(0001), with one H on each top Si atom: H from atom 108, with 1 bond to Si", "r²SCAN": 3.97}, {"member": "4H-SiC(0001), with one OH on each top Si atom: H from atom 109, with 1 bond to O", "r²SCAN": 6.06}]}, {"quantity": "the frozen removal energy, in eV", "methods_and_checks": ["In VASP, on few k-points. The energy to take the kicked atoms far away with every atom frozen, theirs and the slab's, as single points on the r²SCAN structure. The slab and the free atoms are each neutral, and each the lowest that a few starting spins led to. The other methods start from r²SCAN's electronic states, and only rVV10 has long-range dispersion. Nothing relaxes, so it's more than a desorption energy. It can't be measured."], "members": [{"member": "4H-SiC(0001), with one H on each top Si atom: H from atom 108, with 1 bond to Si", "r²SCAN": 3.94, "r²SCAN+rVV10": 3.96, "PBEsol": 3.92, "RPBE": 3.75, "HSE06": 3.9}, {"member": "4H-SiC(0001), with one OH on each top Si atom: H from atom 109, with 1 bond to O", "r²SCAN": 5.33, "r²SCAN+rVV10": 5.37, "PBEsol": 5.4, "RPBE": 4.97, "HSE06": 5.43}], "agreement": {"margin": 0.1, "all methods": {"on_each_member's_sign": {"agree": 2, "disagree": 0}, "on_each_pair's_order": {"agree": 1, "disagree": 0}}, "r²SCAN+rVV10 against r²SCAN": {"on_each_member's_sign": {"agree": 2, "disagree": 0}, "on_each_pair's_order": {"agree": 1, "disagree": 0}, "mean_difference": 0.03, "mean_absolute_difference_as_percent_of_the_mean_size": 0.6, "mean_absolute_difference_in_changes_between_members_as_percent_of_their_mean_size": 1.4}, "PBEsol against r²SCAN": {"on_each_member's_sign": {"agree": 2, "disagree": 0}, "on_each_pair's_order": {"agree": 1, "disagree": 0}, "mean_difference": 0.025, "mean_absolute_difference_as_percent_of_the_mean_size": 1.0, "mean_absolute_difference_in_changes_between_members_as_percent_of_their_mean_size": 6.5}, "RPBE against r²SCAN": {"on_each_member's_sign": {"agree": 2, "disagree": 0}, "on_each_pair's_order": {"agree": 1, "disagree": 0}, "mean_difference": -0.275, "mean_absolute_difference_as_percent_of_the_mean_size": 5.9, "mean_absolute_difference_in_changes_between_members_as_percent_of_their_mean_size": 12.2}, "HSE06 against r²SCAN": {"on_each_member's_sign": {"agree": 2, "disagree": 0}, "on_each_pair's_order": {"agree": 1, "disagree": 0}, "mean_difference": 0.03, "mean_absolute_difference_as_percent_of_the_mean_size": 1.5, "mean_absolute_difference_in_changes_between_members_as_percent_of_their_mean_size": 10.1}}}]}